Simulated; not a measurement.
{"material": "amorphous BDyO₃ on GaN", "family": "amorphous insulators on GaN and silicon carbide", "design": {"channel": "GaN", "host": "Dy", "guest": "B", "share": 0.5, "nitrogen": 0}, "what": "one periodic stack of amorphous BDyO₃ and GaN(0001), with two interfaces", "formula": "Dy23Ga120B23H18N120O78", "method": "Quenched from the melt with the learned potential PET-MAD, and partly relaxed in r²SCAN (our DFT code) with the channel's inner planes held. The barriers use this stack's line-up, HSE06 edges for the channel, and dielectric-dependent PBE0 edges for the vibrating glass. The channel is two mirrored halves, whose backs are capped with hydrogen and face each other across a gap.", "check_against_measurements": {"summary": "Barriers for holes were compared with 18 photoemission values from three groups, mostly of simple oxides on GaN. A change of insulator within one group's values was 0.63 eV off, against 1.03 eV for predicting no change, but among the metal oxides alone it was hardly better than predicting no change. Barriers for electrons failed the same check (1.6 eV off, no better than no change), and oxynitrides, the interface's own dipole and the other properties are unchecked.", "properties": {"barrier for holes": {"bar": "missed, with an error in a change of 0.63 eV, where 0.5 was allowed and predicting no change gives 1.03", "least_change_taken_as_resolved": "0.65 eV"}}, "failed": {"barrier for electrons": "an error in a change of 1.63 eV, against a bar of 0.50 and 1.60 for predicting no change"}}, "known_limit": "Against 12 measured cases on GaN and SiC, ten of this method's conduction edges were within about 0.8 eV, as often high as low. MgO's was about 3 eV too low, and that of an oxide of Al and Ti 1.5 eV too high. So a change in the barrier for electrons between insulators was no better than predicting none. Where our DFT code holds a lanthanide's 4f shell in the core, it uses pslibrary's PAW files with an added f projector. That projector was set by agreement with VASP, so a repeat in VASP isn't wholly independent.", "caveats": ["The learned potential treated Dy as Y. DFT has Dy with its 4f shell in the core, so the edges leave out any 4f levels.", "By our own rule, a cell is partly crystallised if its cations' strongest Bragg peak is over half a perfect crystal's. Glassy ones have 0.15 to 0.4 of it, and some lie between.", "The hybrid's gaps of these glasses can miss those of real films by about 2 eV either way. Silica's is 9.9 eV against a measured 8.9 (Afanas'ev and Stesmans, 2000), and MgO's barriers on GaN are 2.3 eV for holes and 0.1 for electrons, against a measured 1.2 and 2.8 (Supardan and colleagues, 2019)."], "quench_ps": 13.8, "partly_crystallised": false, "strongest_bragg_peak_of_the_cations": 0.189, "barriers_ev": {"electrons": 2.294, "holes": 1.737}, "r2scan_gap_at_one_k_point_ev": 2.393, "largest_force_left_ev_angstrom": 0.088, "structure_from_learned_potential": {"lattice_angstrom": [[9.567, 5.524, 0.0], [-9.567, 5.524, 0.0], [0.0, 0.0, 46.133]], "sites_fractional": [["Ga", 0.0025, 0.5022, 0.607], ["Ga", 0.1698, 0.8445, 0.6094], ["Ga", 0.9899, 0.9945, 0.6067], ["Ga", 0.1653, 0.3226, 0.61], ["Ga", 0.3281, 0.6665, 0.6044], ["Ga", 0.3414, 0.1734, 0.6069], ["Ga", 0.5013, 0.5056, 0.6078], ["Ga", 0.6637, 0.8293, 0.6066], ["Ga", 0.5068, 0.0025, 0.6107], ["Ga", 0.6688, 0.3275, 0.6074], ["Ga", 0.8295, 0.6588, 0.6124], ["Ga", 0.8333, 0.1623, 0.6048], ["N", 0.1635, 0.6741, 0.5933], ["N", 0.3403, 0.0049, 0.5953], ["N", 0.1647, 0.1591, 0.5939], ["N", 0.3285, 0.4951, 0.595], ["N", 0.4967, 0.8331, 0.5936], ["N", 0.5063, 0.3407, 0.5938], ["N", 0.6709, 0.6656, 0.594], ["N", 0.8265, 0.9944, 0.5915], ["N", 0.6673, 0.1628, 0.5929], ["N", 0.8342, 0.4973, 0.5947], ["N", 0.996, 0.8279, 0.5961], ["N", 0.0046, 0.3337, 0.5951], ["Ga", 0.1656, 0.6682, 0.5515], ["Ga", 0.3347, 0.0002, 0.5525], ["Ga", 0.1663, 0.1656, 0.5518], ["Ga", 0.3326, 0.4984, 0.552], ["Ga", 0.5004, 0.8347, 0.5517], ["Ga", 0.5013, 0.3347, 0.5518], ["Ga", 0.6683, 0.6666, 0.5521], ["Ga", 0.8323, 0.9988, 0.5505], ["Ga", 0.6659, 0.1656, 0.5514], ["Ga", 0.8332, 0.5003, 0.5524], ["Ga", 0.9989, 0.8314, 0.553], ["Ga", 0.0014, 0.3338, 0.5521], ["N", 0.0, 0.5, 0.538], ["N", 0.1667, 0.8333, 0.538], ["N", 0.0, 0.0, 0.538], ["N", 0.1667, 0.3333, 0.538], ["N", 0.3333, 0.6667, 0.538], ["N", 0.3333, 0.1667, 0.538], ["N", 0.5, 0.5, 0.538], ["N", 0.6667, 0.8333, 0.538], ["N", 0.5, 0.0, 0.538], ["N", 0.6667, 0.3333, 0.538], ["N", 0.8333, 0.6667, 0.538], ["N", 0.8333, 0.1667, 0.538], ["Ga", 0.0, 0.5, 0.4956], ["Ga", 0.1667, 0.8333, 0.4956], ["Ga", 0.0, 0.0, 0.4956], ["Ga", 0.1667, 0.3333, 0.4956], ["Ga", 0.3333, 0.6667, 0.4956], ["Ga", 0.3333, 0.1667, 0.4956], ["Ga", 0.5, 0.5, 0.4956], ["Ga", 0.6667, 0.8333, 0.4956], ["Ga", 0.5, 0.0, 0.4956], ["Ga", 0.6667, 0.3333, 0.4956], ["Ga", 0.8333, 0.6667, 0.4956], ["Ga", 0.8333, 0.1667, 0.4956], ["N", 0.1667, 0.6667, 0.4817], ["N", 0.3333, 1.0, 0.4817], ["N", 0.1667, 0.1667, 0.4817], ["N", 0.3333, 0.5, 0.4817], ["N", 0.5, 0.8333, 0.4817], ["N", 0.5, 0.3333, 0.4817], ["N", 0.6667, 0.6667, 0.4817], ["N", 0.8333, 1.0, 0.4817], ["N", 0.6667, 0.1667, 0.4817], ["N", 0.8333, 0.5, 0.4817], ["N", 0.0, 0.8333, 0.4817], ["N", 1.0, 0.3333, 0.4817], ["Ga", 0.1667, 0.6667, 0.4393], ["Ga", 0.3333, 1.0, 0.4393], ["Ga", 0.1667, 0.1667, 0.4393], ["Ga", 0.3333, 0.5, 0.4393], ["Ga", 0.5, 0.8333, 0.4393], ["Ga", 0.5, 0.3333, 0.4393], ["Ga", 0.6667, 0.6667, 0.4393], ["Ga", 0.8333, 1.0, 0.4393], ["Ga", 0.6667, 0.1667, 0.4393], ["Ga", 0.8333, 0.5, 0.4393], ["Ga", 0.0, 0.8333, 0.4393], ["Ga", 1.0, 0.3333, 0.4393], ["N", 0.0, 0.5, 0.4254], ["N", 0.1667, 0.8333, 0.4254], ["N", 0.0, 0.0, 0.4254], ["N", 0.1667, 0.3333, 0.4254], ["N", 0.3333, 0.6667, 0.4254], ["N", 0.3333, 0.1667, 0.4254], ["N", 0.5, 0.5, 0.4254], ["N", 0.6667, 0.8333, 0.4254], ["N", 0.5, 0.0, 0.4254], ["N", 0.6667, 0.3333, 0.4254], ["N", 0.8333, 0.6667, 0.4254], ["N", 0.8333, 0.1667, 0.4254], ["Ga", 0.0, 0.5, 0.383], ["Ga", 0.1667, 0.8333, 0.383], ["Ga", 0.0, 0.0, 0.383], ["Ga", 0.1667, 0.3333, 0.383], ["Ga", 0.3333, 0.6667, 0.383], ["Ga", 0.3333, 0.1667, 0.383], ["Ga", 0.5, 0.5, 0.383], ["Ga", 0.6667, 0.8333, 0.383], ["Ga", 0.5, 0.0, 0.383], ["Ga", 0.6667, 0.3333, 0.383], ["Ga", 0.8333, 0.6667, 0.383], ["Ga", 0.8333, 0.1667, 0.383], ["N", 0.1667, 0.6667, 0.3691], ["N", 0.3333, 1.0, 0.3691], ["N", 0.1667, 0.1667, 0.3691], ["N", 0.3333, 0.5, 0.3691], ["N", 0.5, 0.8333, 0.3691], ["N", 0.5, 0.3333, 0.3691], ["N", 0.6667, 0.6667, 0.3691], ["N", 0.8333, 1.0, 0.3691], ["N", 0.6667, 0.1667, 0.3691], ["N", 0.8333, 0.5, 0.3691], ["N", 0.0, 0.8333, 0.3691], ["N", 1.0, 0.3333, 0.3691], ["H", 0.3333, 1.0, 0.347], ["H", 0.1667, 0.1667, 0.347], ["H", 0.3333, 0.5, 0.347], ["H", 0.5, 0.8333, 0.347], ["H", 0.6667, 0.6667, 0.347], ["H", 0.6667, 0.1667, 0.347], ["H", 0.8333, 0.5, 0.347], ["H", 0.0, 0.8333, 0.347], ["H", 1.0, 0.3333, 0.347], ["Ga", 0.0021, 0.5051, 0.998], ["Ga", 0.1694, 0.8355, 0.0077], ["Ga", 0.0024, 0.0012, 0.0023], ["Ga", 0.167, 0.3362, 0.999], ["Ga", 0.3384, 0.6726, 0.9996], ["Ga", 0.3351, 0.1713, 0.0002], ["Ga", 0.5003, 0.5001, 0.9971], ["Ga", 0.6671, 0.8413, 0.9993], ["Ga", 0.5003, 0.0043, 0.9986], ["Ga", 0.6744, 0.3374, 0.0007], ["Ga", 0.8351, 0.673, 0.998], ["Ga", 0.8355, 0.168, 0.0013], ["N", 0.1694, 0.6683, 0.0141], ["N", 0.3342, 0.0043, 0.0146], ["N", 0.1671, 0.1696, 0.0143], ["N", 0.3352, 0.5025, 0.0131], ["N", 0.5021, 0.8392, 0.0142], ["N", 0.5046, 0.3368, 0.0136], ["N", 0.6662, 0.6714, 0.0117], ["N", 0.8359, 0.0016, 0.0144], ["N", 0.6684, 0.1673, 0.0142], ["N", 0.8379, 0.5097, 0.0135], ["N", 0.0013, 0.8339, 0.0151], ["N", 0.0004, 0.3366, 0.0135], ["Ga", 0.1669, 0.6645, 0.0568], ["Ga", 0.3356, 0.0025, 0.0571], ["Ga", 0.1672, 0.1678, 0.0563], ["Ga", 0.3341, 0.5001, 0.0554], ["Ga", 0.5004, 0.8342, 0.056], ["Ga", 0.5011, 0.3347, 0.0558], ["Ga", 0.6659, 0.6668, 0.0549], ["Ga", 0.8329, 1.0, 0.0566], ["Ga", 0.6667, 0.1665, 0.0562], ["Ga", 0.8344, 0.5018, 0.0556], ["Ga", 0.9983, 0.8326, 0.0574], ["Ga", 0.0004, 0.3338, 0.0558], ["N", 0.0, 0.5, 0.0702], ["N", 0.1667, 0.8333, 0.0702], ["N", 0.0, 0.0, 0.0702], ["N", 0.1667, 0.3333, 0.0702], ["N", 0.3333, 0.6667, 0.0702], ["N", 0.3333, 0.1667, 0.0702], ["N", 0.5, 0.5, 0.0702], ["N", 0.6667, 0.8333, 0.0702], ["N", 0.5, 0.0, 0.0702], ["N", 0.6667, 0.3333, 0.0702], ["N", 0.8333, 0.6667, 0.0702], ["N", 0.8333, 0.1667, 0.0702], ["Ga", 0.0, 0.5, 0.1126], ["Ga", 0.1667, 0.8333, 0.1126], ["Ga", 0.0, 0.0, 0.1126], ["Ga", 0.1667, 0.3333, 0.1126], ["Ga", 0.3333, 0.6667, 0.1126], ["Ga", 0.3333, 0.1667, 0.1126], ["Ga", 0.5, 0.5, 0.1126], ["Ga", 0.6667, 0.8333, 0.1126], ["Ga", 0.5, 0.0, 0.1126], ["Ga", 0.6667, 0.3333, 0.1126], ["Ga", 0.8333, 0.6667, 0.1126], ["Ga", 0.8333, 0.1667, 0.1126], ["N", 0.1667, 0.6667, 0.1265], ["N", 0.3333, 1.0, 0.1265], ["N", 0.1667, 0.1667, 0.1265], ["N", 0.3333, 0.5, 0.1265], ["N", 0.5, 0.8333, 0.1265], ["N", 0.5, 0.3333, 0.1265], ["N", 0.6667, 0.6667, 0.1265], ["N", 0.8333, 1.0, 0.1265], ["N", 0.6667, 0.1667, 0.1265], ["N", 0.8333, 0.5, 0.1265], ["N", 0.0, 0.8333, 0.1265], ["N", 1.0, 0.3333, 0.1265], ["Ga", 0.1667, 0.6667, 0.1689], ["Ga", 0.3333, 1.0, 0.1689], ["Ga", 0.1667, 0.1667, 0.1689], ["Ga", 0.3333, 0.5, 0.1689], ["Ga", 0.5, 0.8333, 0.1689], ["Ga", 0.5, 0.3333, 0.1689], ["Ga", 0.6667, 0.6667, 0.1689], ["Ga", 0.8333, 1.0, 0.1689], ["Ga", 0.6667, 0.1667, 0.1689], ["Ga", 0.8333, 0.5, 0.1689], ["Ga", 0.0, 0.8333, 0.1689], ["Ga", 1.0, 0.3333, 0.1689], ["N", 0.0, 0.5, 0.1828], ["N", 0.1667, 0.8333, 0.1828], ["N", 0.0, 0.0, 0.1828], ["N", 0.1667, 0.3333, 0.1828], ["N", 0.3333, 0.6667, 0.1828], ["N", 0.3333, 0.1667, 0.1828], ["N", 0.5, 0.5, 0.1828], ["N", 0.6667, 0.8333, 0.1828], ["N", 0.5, 0.0, 0.1828], ["N", 0.6667, 0.3333, 0.1828], ["N", 0.8333, 0.6667, 0.1828], ["N", 0.8333, 0.1667, 0.1828], ["Ga", 0.0, 0.5, 0.2252], ["Ga", 0.1667, 0.8333, 0.2252], ["Ga", 0.0, 0.0, 0.2252], ["Ga", 0.1667, 0.3333, 0.2252], ["Ga", 0.3333, 0.6667, 0.2252], ["Ga", 0.3333, 0.1667, 0.2252], ["Ga", 0.5, 0.5, 0.2252], ["Ga", 0.6667, 0.8333, 0.2252], ["Ga", 0.5, 0.0, 0.2252], ["Ga", 0.6667, 0.3333, 0.2252], ["Ga", 0.8333, 0.6667, 0.2252], ["Ga", 0.8333, 0.1667, 0.2252], ["N", 0.1667, 0.6667, 0.2391], ["N", 0.3333, 1.0, 0.2391], ["N", 0.1667, 0.1667, 0.2391], ["N", 0.3333, 0.5, 0.2391], ["N", 0.5, 0.8333, 0.2391], ["N", 0.5, 0.3333, 0.2391], ["N", 0.6667, 0.6667, 0.2391], ["N", 0.8333, 1.0, 0.2391], ["N", 0.6667, 0.1667, 0.2391], ["N", 0.8333, 0.5, 0.2391], ["N", 0.0, 0.8333, 0.2391], ["N", 1.0, 0.3333, 0.2391], ["H", 0.3333, 1.0, 0.2612], ["H", 0.1667, 0.1667, 0.2612], ["H", 0.3333, 0.5, 0.2612], ["H", 0.5, 0.8333, 0.2612], ["H", 0.6667, 0.6667, 0.2612], ["H", 0.6667, 0.1667, 0.2612], ["H", 0.8333, 0.5, 0.2612], ["H", 0.0, 0.8333, 0.2612], ["H", 1.0, 0.3333, 0.2612], ["Dy", 0.7168, 0.1668, 0.6796], ["O", 0.2945, 0.3567, 0.7015], ["O", 0.264, 0.6466, 0.9032], ["O", 0.5649, 0.6831, 0.8601], ["Dy", 0.3876, 0.8361, 0.6782], ["O", 0.792, 0.3772, 0.8045], ["O", 0.5841, 0.7239, 0.7904], ["O", 0.6735, 0.8975, 0.9602], ["O", 0.347, 0.1777, 0.9038], ["O", 0.0298, 0.1559, 0.8586], ["Dy", 0.5877, 0.9395, 0.8047], ["B", 0.1424, 0.9381, 0.6728], ["O", 0.8098, 0.0258, 0.7911], ["O", 0.8546, 0.91, 0.8559], ["Dy", 0.7666, 0.7119, 0.8895], ["O", 0.0023, 0.9809, 0.9622], ["B", 0.3448, 0.2859, 0.717], ["O", 0.4703, 0.68, 0.6835], ["B", 0.875, 0.9823, 0.772], ["O", 0.0092, 0.5078, 0.9593], ["O", 0.8112, 0.611, 0.6514], ["O", 0.5407, 0.0463, 0.8371], ["O", 0.2647, 0.2014, 0.7395], ["B", 0.7968, 0.4354, 0.7237], ["O", 0.5431, 0.7079, 0.9104], ["B", 0.3557, 0.0832, 0.8863], ["O", 0.5479, 0.6472, 0.7418], ["O", 0.5799, 0.8747, 0.7544], ["O", 0.5537, 0.0089, 0.7144], ["O", 0.3547, 0.4389, 0.7841], ["B", 0.5042, 0.8924, 0.7318], ["O", 0.1709, 0.8976, 0.8164], ["B", 0.8727, 0.0401, 0.6577], ["O", 0.7128, 0.3363, 0.7444], ["Dy", 0.4082, 0.5911, 0.8243], ["Dy", 0.9493, 0.8499, 0.8189], ["O", 0.9574, 0.4838, 0.7298], ["O", 0.7986, 0.5715, 0.7236], ["O", 0.6878, 0.3846, 0.8564], ["B", 0.5665, 0.7437, 0.7621], ["O", 0.3527, 0.1084, 0.7933], ["O", 0.3597, 0.2327, 0.6456], ["O", 0.9281, 0.9709, 0.6441], ["B", 0.9216, 0.8555, 0.9467], ["O", 0.0042, 0.3108, 0.7993], ["O", 0.3832, 0.767, 0.8201], ["Dy", 0.0041, 0.3486, 0.8457], ["O", 0.6575, 0.4911, 0.8992], ["O", 0.2199, 0.4285, 0.8434], ["O", 0.2883, 0.6611, 0.6436], ["B", 0.2313, 0.1973, 0.6565], ["O", 0.1204, 0.3968, 0.7371], ["B", 0.5356, 0.6737, 0.6588], ["O", 0.854, 0.7268, 0.9593], ["O", 0.9657, 0.0835, 0.7525], ["Dy", 0.3327, 0.5171, 0.9334], ["O", 0.9197, 0.8747, 0.9175], ["Dy", 0.7207, 0.6109, 0.763], ["Dy", 0.2679, 0.2705, 0.8624], ["B", 0.4431, 0.397, 0.7957], ["O", 0.4388, 0.3758, 0.8252], ["O", 0.168, 0.3299, 0.9594], ["O", 0.4717, 0.2965, 0.7105], ["O", 0.3455, 0.1074, 0.8566], ["Dy", 0.1681, 0.1624, 0.9348], ["O", 0.3519, 0.6897, 0.9605], ["B", 0.8606, 0.5116, 0.8133], ["O", 0.0773, 0.8511, 0.6947], ["O", 0.8057, 0.0859, 0.8744], ["O", 0.3746, 0.7834, 0.7266], ["O", 0.8377, 0.1346, 0.6441], ["B", 0.7308, 0.0244, 0.9481], ["O", 0.2478, 0.341, 0.9036], ["B", 0.9982, 0.3859, 0.7262], ["Dy", 0.868, 0.3493, 0.9331], ["Dy", 0.328, 0.889, 0.8482], ["O", 0.968, 0.5452, 0.8344], ["O", 0.1664, 0.0789, 0.6752], ["O", 0.1937, 0.8919, 0.6499], ["Dy", 0.1431, 0.255, 0.7794], ["O", 0.0337, 0.5222, 0.6473], ["O", 0.1567, 0.2615, 0.6491], ["B", 0.1655, 0.5904, 0.6589], ["O", 0.1231, 0.6857, 0.8709], ["B", 0.6803, 0.3908, 0.8852], ["O", 0.1775, 0.615, 0.688], ["O", 0.0245, 0.4585, 0.8919], ["B", 0.2234, 0.0318, 0.805], ["O", 0.5238, 0.0025, 0.6505], ["O", 0.7001, 0.3421, 0.9617], ["O", 0.9043, 0.2566, 0.7155], ["B", 0.1381, 0.591, 0.8906], ["O", 0.8521, 0.0364, 0.6866], ["Dy", 0.5306, 0.3212, 0.9362], ["O", 0.863, 0.8514, 0.7738], ["O", 0.1285, 0.0801, 0.8063], ["B", 0.6879, 0.0031, 0.8903], ["B", 0.9002, 0.0449, 0.8629], ["O", 0.4807, 0.0101, 0.9601], ["O", 0.6861, 0.2967, 0.9038], ["B", 0.0005, 0.6461, 0.8556], ["Dy", 0.958, 0.6258, 0.6861], ["O", 0.6006, 0.12, 0.7806], ["Dy", 0.3336, 0.5613, 0.7191], ["O", 0.5126, 0.5434, 0.6484], ["O", 0.3617, 0.9682, 0.8947], ["O", 0.3325, 0.1791, 0.961], ["Dy", 0.6022, 0.417, 0.6709], ["O", 0.8465, 0.6184, 0.802], ["O", 0.6531, 0.2889, 0.6459], ["O", 0.8264, 0.1512, 0.9595], ["O", 0.6849, 0.0301, 0.9192], ["O", 0.5436, 0.3908, 0.7791], ["Dy", 0.4857, 0.1943, 0.7525], ["Dy", 0.5598, 0.2382, 0.8234], ["Dy", 0.8193, 0.2446, 0.7711], ["O", 0.5701, 0.8884, 0.8788], ["O", 0.9269, 0.7116, 0.8591], ["O", 0.4934, 0.4842, 0.9572], ["Dy", 0.4359, 0.8593, 0.9287], ["B", 0.549, 0.75, 0.883], ["O", 0.617, 0.7956, 0.6449], ["Dy", 0.0502, 0.1623, 0.7093], ["O", 0.7694, 0.388, 0.6938]]}, "structure_after_r2scan": {"lattice_angstrom": [[9.567, 5.524, 0.0], [-9.567, 5.524, 0.0], [0.0, 0.0, 46.133]], "sites_fractional": [["Ga", 0.0031, 0.5015, 0.6077], ["Ga", 0.1667, 0.8428, 0.6097], ["Ga", 0.9883, 0.9919, 0.6066], ["Ga", 0.1655, 0.3216, 0.6098], ["Ga", 0.3279, 0.6633, 0.6039], ["Ga", 0.3395, 0.1716, 0.6071], ["Ga", 0.5025, 0.5009, 0.6067], ["Ga", 0.6609, 0.8267, 0.6073], ["Ga", 0.5056, 0.0014, 0.6105], ["Ga", 0.6685, 0.3259, 0.6078], ["Ga", 0.8311, 0.6574, 0.6126], ["Ga", 0.8336, 0.162, 0.6046], ["N", 0.1639, 0.6732, 0.5938], ["N", 0.3383, 0.0027, 0.5957], ["N", 0.163, 0.1572, 0.5938], ["N", 0.3299, 0.4928, 0.5946], ["N", 0.4962, 0.8315, 0.5937], ["N", 0.5057, 0.3365, 0.5936], ["N", 0.6717, 0.6656, 0.5944], ["N", 0.8243, 0.9921, 0.5918], ["N", 0.6671, 0.1617, 0.5931], ["N", 0.8346, 0.4958, 0.5949], ["N", 0.9945, 0.8264, 0.5956], ["N", 0.0051, 0.3336, 0.5951], ["Ga", 0.1654, 0.6682, 0.5517], ["Ga", 0.3344, 0.9999, 0.5527], ["Ga", 0.1661, 0.1654, 0.5519], ["Ga", 0.3326, 0.4979, 0.5518], ["Ga", 0.5006, 0.8348, 0.5518], ["Ga", 0.5012, 0.334, 0.5516], ["Ga", 0.6689, 0.6673, 0.5522], ["Ga", 0.8319, 0.9985, 0.5507], ["Ga", 0.6658, 0.1657, 0.5515], ["Ga", 0.8333, 0.5001, 0.5526], ["Ga", 0.9986, 0.8312, 0.5528], ["Ga", 0.0016, 0.3341, 0.5521], ["N", 0.0, 0.5, 0.538], ["N", 0.1667, 0.8333, 0.538], ["N", 0.0, 0.0, 0.538], ["N", 0.1667, 0.3333, 0.538], ["N", 0.3333, 0.6667, 0.538], ["N", 0.3333, 0.1667, 0.538], ["N", 0.5, 0.5, 0.538], ["N", 0.6667, 0.8333, 0.538], ["N", 0.5, 0.0, 0.538], ["N", 0.6667, 0.3333, 0.538], ["N", 0.8333, 0.6667, 0.538], ["N", 0.8333, 0.1667, 0.538], ["Ga", 0.0, 0.5, 0.4956], ["Ga", 0.1667, 0.8333, 0.4956], ["Ga", 0.0, 0.0, 0.4956], ["Ga", 0.1667, 0.3333, 0.4956], ["Ga", 0.3333, 0.6667, 0.4956], ["Ga", 0.3333, 0.1667, 0.4956], ["Ga", 0.5, 0.5, 0.4956], ["Ga", 0.6667, 0.8333, 0.4956], ["Ga", 0.5, 0.0, 0.4956], ["Ga", 0.6667, 0.3333, 0.4956], ["Ga", 0.8333, 0.6667, 0.4956], ["Ga", 0.8333, 0.1667, 0.4956], ["N", 0.1667, 0.6667, 0.4817], ["N", 0.3333, 1.0, 0.4817], ["N", 0.1667, 0.1667, 0.4817], ["N", 0.3333, 0.5, 0.4817], ["N", 0.5, 0.8333, 0.4817], ["N", 0.5, 0.3333, 0.4817], ["N", 0.6667, 0.6667, 0.4817], ["N", 0.8333, 1.0, 0.4817], ["N", 0.6667, 0.1667, 0.4817], ["N", 0.8333, 0.5, 0.4817], ["N", 0.0, 0.8333, 0.4817], ["N", 1.0, 0.3333, 0.4817], ["Ga", 0.1667, 0.6667, 0.4393], ["Ga", 0.3333, 1.0, 0.4393], ["Ga", 0.1667, 0.1667, 0.4393], ["Ga", 0.3333, 0.5, 0.4393], ["Ga", 0.5, 0.8333, 0.4393], ["Ga", 0.5, 0.3333, 0.4393], ["Ga", 0.6667, 0.6667, 0.4393], ["Ga", 0.8333, 1.0, 0.4393], ["Ga", 0.6667, 0.1667, 0.4393], ["Ga", 0.8333, 0.5, 0.4393], ["Ga", 0.0, 0.8333, 0.4393], ["Ga", 1.0, 0.3333, 0.4393], ["N", 0.0, 0.5, 0.4254], ["N", 0.1667, 0.8333, 0.4254], ["N", 0.0, 0.0, 0.4254], ["N", 0.1667, 0.3333, 0.4254], ["N", 0.3333, 0.6667, 0.4254], ["N", 0.3333, 0.1667, 0.4254], ["N", 0.5, 0.5, 0.4254], ["N", 0.6667, 0.8333, 0.4254], ["N", 0.5, 0.0, 0.4254], ["N", 0.6667, 0.3333, 0.4254], ["N", 0.8333, 0.6667, 0.4254], ["N", 0.8333, 0.1667, 0.4254], ["Ga", 0.0, 0.5, 0.383], ["Ga", 0.1667, 0.8333, 0.383], ["Ga", 0.0, 0.0, 0.383], ["Ga", 0.1667, 0.3333, 0.383], ["Ga", 0.3333, 0.6667, 0.383], ["Ga", 0.3333, 0.1667, 0.383], ["Ga", 0.5, 0.5, 0.383], ["Ga", 0.6667, 0.8333, 0.383], ["Ga", 0.5, 0.0, 0.383], ["Ga", 0.6667, 0.3333, 0.383], ["Ga", 0.8333, 0.6667, 0.383], ["Ga", 0.8333, 0.1667, 0.383], ["N", 0.1667, 0.6667, 0.3691], ["N", 0.3333, 1.0, 0.3691], ["N", 0.1667, 0.1667, 0.3691], ["N", 0.3333, 0.5, 0.3691], ["N", 0.5, 0.8333, 0.3691], ["N", 0.5, 0.3333, 0.3691], ["N", 0.6667, 0.6667, 0.3691], ["N", 0.8333, 1.0, 0.3691], ["N", 0.6667, 0.1667, 0.3691], ["N", 0.8333, 0.5, 0.3691], ["N", 0.0, 0.8333, 0.3691], ["N", 1.0, 0.3333, 0.3691], ["H", 0.3333, 1.0, 0.347], ["H", 0.1667, 0.1667, 0.347], ["H", 0.3333, 0.5, 0.347], ["H", 0.5, 0.8333, 0.347], ["H", 0.6667, 0.6667, 0.347], ["H", 0.6667, 0.1667, 0.347], ["H", 0.8333, 0.5, 0.347], ["H", 0.0, 0.8333, 0.347], ["H", 1.0, 0.3333, 0.347], ["Ga", 0.0002, 0.5037, 0.998], ["Ga", 0.1686, 0.8352, 0.0078], ["Ga", 0.0001, 0.9996, 0.0021], ["Ga", 0.165, 0.3351, 0.9997], ["Ga", 0.337, 0.6723, 0.0001], ["Ga", 0.3335, 0.1703, 0.001], ["Ga", 0.4984, 0.4995, 0.9974], ["Ga", 0.6658, 0.8406, 0.9996], ["Ga", 0.4998, 0.0041, 0.9987], ["Ga", 0.6732, 0.3372, 0.0009], ["Ga", 0.8335, 0.6722, 0.9984], ["Ga", 0.8341, 0.1674, 0.0013], ["N", 0.1674, 0.6674, 0.0142], ["N", 0.334, 0.0037, 0.0148], ["N", 0.1649, 0.1678, 0.0144], ["N", 0.3337, 0.502, 0.0133], ["N", 0.5012, 0.8388, 0.0144], ["N", 0.5034, 0.3366, 0.0138], ["N", 0.6648, 0.6707, 0.012], ["N", 0.8349, 0.0015, 0.0145], ["N", 0.668, 0.1674, 0.0143], ["N", 0.8368, 0.5091, 0.0136], ["N", 0.0005, 0.8337, 0.015], ["N", 0.9988, 0.3358, 0.0137], ["Ga", 0.1666, 0.6644, 0.0568], ["Ga", 0.3357, 0.0023, 0.0571], ["Ga", 0.1666, 0.1675, 0.0564], ["Ga", 0.3339, 0.5, 0.0555], ["Ga", 0.5003, 0.8343, 0.0561], ["Ga", 0.5011, 0.3348, 0.0558], ["Ga", 0.6656, 0.6667, 0.055], ["Ga", 0.8328, 0.0001, 0.0566], ["Ga", 0.6666, 0.1666, 0.0562], ["Ga", 0.8342, 0.5017, 0.0557], ["Ga", 0.9982, 0.8327, 0.0574], ["Ga", 0.0, 0.3337, 0.0559], ["N", 0.0, 0.5, 0.0702], ["N", 0.1667, 0.8333, 0.0702], ["N", 0.0, 0.0, 0.0702], ["N", 0.1667, 0.3333, 0.0702], ["N", 0.3333, 0.6667, 0.0702], ["N", 0.3333, 0.1667, 0.0702], ["N", 0.5, 0.5, 0.0702], ["N", 0.6667, 0.8333, 0.0702], ["N", 0.5, 0.0, 0.0702], ["N", 0.6667, 0.3333, 0.0702], ["N", 0.8333, 0.6667, 0.0702], ["N", 0.8333, 0.1667, 0.0702], ["Ga", 0.0, 0.5, 0.1126], ["Ga", 0.1667, 0.8333, 0.1126], ["Ga", 0.0, 0.0, 0.1126], ["Ga", 0.1667, 0.3333, 0.1126], ["Ga", 0.3333, 0.6667, 0.1126], ["Ga", 0.3333, 0.1667, 0.1126], ["Ga", 0.5, 0.5, 0.1126], ["Ga", 0.6667, 0.8333, 0.1126], ["Ga", 0.5, 0.0, 0.1126], ["Ga", 0.6667, 0.3333, 0.1126], ["Ga", 0.8333, 0.6667, 0.1126], ["Ga", 0.8333, 0.1667, 0.1126], ["N", 0.1667, 0.6667, 0.1265], ["N", 0.3333, 1.0, 0.1265], ["N", 0.1667, 0.1667, 0.1265], ["N", 0.3333, 0.5, 0.1265], ["N", 0.5, 0.8333, 0.1265], ["N", 0.5, 0.3333, 0.1265], ["N", 0.6667, 0.6667, 0.1265], ["N", 0.8333, 1.0, 0.1265], ["N", 0.6667, 0.1667, 0.1265], ["N", 0.8333, 0.5, 0.1265], ["N", 0.0, 0.8333, 0.1265], ["N", 1.0, 0.3333, 0.1265], ["Ga", 0.1667, 0.6667, 0.1689], ["Ga", 0.3333, 1.0, 0.1689], ["Ga", 0.1667, 0.1667, 0.1689], ["Ga", 0.3333, 0.5, 0.1689], ["Ga", 0.5, 0.8333, 0.1689], ["Ga", 0.5, 0.3333, 0.1689], ["Ga", 0.6667, 0.6667, 0.1689], ["Ga", 0.8333, 1.0, 0.1689], ["Ga", 0.6667, 0.1667, 0.1689], ["Ga", 0.8333, 0.5, 0.1689], ["Ga", 0.0, 0.8333, 0.1689], ["Ga", 1.0, 0.3333, 0.1689], ["N", 0.0, 0.5, 0.1828], ["N", 0.1667, 0.8333, 0.1828], ["N", 0.0, 0.0, 0.1828], ["N", 0.1667, 0.3333, 0.1828], ["N", 0.3333, 0.6667, 0.1828], ["N", 0.3333, 0.1667, 0.1828], ["N", 0.5, 0.5, 0.1828], ["N", 0.6667, 0.8333, 0.1828], ["N", 0.5, 0.0, 0.1828], ["N", 0.6667, 0.3333, 0.1828], ["N", 0.8333, 0.6667, 0.1828], ["N", 0.8333, 0.1667, 0.1828], ["Ga", 0.0, 0.5, 0.2252], ["Ga", 0.1667, 0.8333, 0.2252], ["Ga", 0.0, 0.0, 0.2252], ["Ga", 0.1667, 0.3333, 0.2252], ["Ga", 0.3333, 0.6667, 0.2252], ["Ga", 0.3333, 0.1667, 0.2252], ["Ga", 0.5, 0.5, 0.2252], ["Ga", 0.6667, 0.8333, 0.2252], ["Ga", 0.5, 0.0, 0.2252], ["Ga", 0.6667, 0.3333, 0.2252], ["Ga", 0.8333, 0.6667, 0.2252], ["Ga", 0.8333, 0.1667, 0.2252], ["N", 0.1667, 0.6667, 0.2391], ["N", 0.3333, 1.0, 0.2391], ["N", 0.1667, 0.1667, 0.2391], ["N", 0.3333, 0.5, 0.2391], ["N", 0.5, 0.8333, 0.2391], ["N", 0.5, 0.3333, 0.2391], ["N", 0.6667, 0.6667, 0.2391], ["N", 0.8333, 1.0, 0.2391], ["N", 0.6667, 0.1667, 0.2391], ["N", 0.8333, 0.5, 0.2391], ["N", 0.0, 0.8333, 0.2391], ["N", 1.0, 0.3333, 0.2391], ["H", 0.3333, 1.0, 0.2612], ["H", 0.1667, 0.1667, 0.2612], ["H", 0.3333, 0.5, 0.2612], ["H", 0.5, 0.8333, 0.2612], ["H", 0.6667, 0.6667, 0.2612], ["H", 0.6667, 0.1667, 0.2612], ["H", 0.8333, 0.5, 0.2612], ["H", 0.0, 0.8333, 0.2612], ["H", 1.0, 0.3333, 0.2612], ["Dy", 0.7144, 0.1572, 0.6794], ["O", 0.2858, 0.3425, 0.7014], ["O", 0.2556, 0.6389, 0.9039], ["O", 0.5566, 0.6701, 0.8623], ["Dy", 0.4276, 0.8159, 0.6762], ["O", 0.7813, 0.358, 0.8072], ["O", 0.5753, 0.7121, 0.7931], ["O", 0.672, 0.8943, 0.9605], ["O", 0.3364, 0.1653, 0.9048], ["O", 0.0281, 0.1443, 0.8588], ["Dy", 0.5809, 0.929, 0.8036], ["B", 0.1312, 0.9356, 0.6735], ["O", 0.8046, 0.0162, 0.7895], ["O", 0.85, 0.9, 0.8547], ["Dy", 0.7598, 0.7021, 0.8882], ["O", 0.9925, 0.9758, 0.9618], ["B", 0.3431, 0.2804, 0.7176], ["O", 0.4848, 0.6489, 0.6859], ["B", 0.8694, 0.9663, 0.7715], ["O", 0.0015, 0.5003, 0.9593], ["O", 0.8196, 0.6116, 0.6518], ["O", 0.5403, 0.0392, 0.8366], ["O", 0.2672, 0.2, 0.7411], ["B", 0.7997, 0.435, 0.7232], ["O", 0.5277, 0.7032, 0.9121], ["B", 0.352, 0.0749, 0.8872], ["O", 0.5425, 0.6245, 0.7449], ["O", 0.5825, 0.8573, 0.7548], ["O", 0.5743, 0.9905, 0.7126], ["O", 0.3443, 0.4268, 0.7868], ["B", 0.5164, 0.8784, 0.731], ["O", 0.1674, 0.8882, 0.8178], ["B", 0.8766, 0.0432, 0.6573], ["O", 0.7205, 0.3656, 0.7486], ["Dy", 0.4012, 0.5827, 0.8262], ["Dy", 0.9415, 0.8341, 0.8181], ["O", 0.959, 0.4821, 0.728], ["O", 0.7982, 0.5686, 0.7184], ["O", 0.6769, 0.3834, 0.8573], ["B", 0.5651, 0.7265, 0.7642], ["O", 0.3461, 0.1022, 0.7947], ["O", 0.3539, 0.2258, 0.6457], ["O", 0.9227, 0.9652, 0.6439], ["B", 0.9086, 0.8489, 0.9467], ["O", 0.9962, 0.2976, 0.8001], ["O", 0.3784, 0.7592, 0.8211], ["Dy", 0.9967, 0.3352, 0.8467], ["O", 0.6491, 0.4852, 0.9009], ["O", 0.212, 0.4197, 0.8456], ["O", 0.2953, 0.6467, 0.6435], ["B", 0.2272, 0.1954, 0.6564], ["O", 0.1171, 0.3892, 0.7373], ["B", 0.5393, 0.6537, 0.6592], ["O", 0.8488, 0.7217, 0.9598], ["O", 0.9702, 0.0637, 0.7528], ["Dy", 0.3227, 0.5109, 0.9342], ["O", 0.8983, 0.8645, 0.9176], ["Dy", 0.7173, 0.5813, 0.7611], ["Dy", 0.2613, 0.2604, 0.8638], ["B", 0.4345, 0.3883, 0.7985], ["O", 0.4313, 0.3676, 0.8278], ["O", 0.1624, 0.3239, 0.9602], ["O", 0.4734, 0.2977, 0.712], ["O", 0.3478, 0.1025, 0.8576], ["Dy", 0.1626, 0.1572, 0.9358], ["O", 0.3443, 0.6865, 0.9611], ["B", 0.8531, 0.4951, 0.8142], ["O", 0.0711, 0.8565, 0.6969], ["O", 0.8058, 0.0783, 0.8744], ["O", 0.386, 0.7726, 0.7249], ["O", 0.8403, 0.136, 0.6438], ["B", 0.7276, 0.0204, 0.9482], ["O", 0.2431, 0.3337, 0.9048], ["B", 0.9923, 0.3774, 0.7278], ["Dy", 0.8578, 0.3426, 0.9332], ["Dy", 0.3261, 0.8829, 0.8488], ["O", 0.9615, 0.5311, 0.8351], ["O", 0.1603, 0.0779, 0.6754], ["O", 0.164, 0.8751, 0.6502], ["Dy", 0.135, 0.24, 0.7807], ["O", 0.0402, 0.525, 0.6482], ["O", 0.155, 0.262, 0.6489], ["B", 0.1731, 0.5862, 0.6593], ["O", 0.118, 0.6773, 0.8708], ["B", 0.6695, 0.3852, 0.8861], ["O", 0.192, 0.6125, 0.6883], ["O", 0.0164, 0.4506, 0.8923], ["B", 0.2167, 0.0212, 0.806], ["O", 0.5256, 0.0007, 0.6502], ["O", 0.6937, 0.3397, 0.9618], ["O", 0.8901, 0.2418, 0.7223], ["B", 0.1312, 0.583, 0.8908], ["O", 0.8576, 0.0427, 0.6864], ["Dy", 0.5214, 0.3156, 0.9369], ["O", 0.8511, 0.8328, 0.7742], ["O", 0.118, 0.0646, 0.8071], ["B", 0.687, 0.9965, 0.8902], ["B", 0.8973, 0.0343, 0.8623], ["O", 0.4832, 0.0076, 0.9602], ["O", 0.6733, 0.2879, 0.9041], ["B", 0.995, 0.6351, 0.8555], ["Dy", 0.9741, 0.6385, 0.6854], ["O", 0.5916, 0.1073, 0.7784], ["Dy", 0.3314, 0.5474, 0.7205], ["O", 0.5246, 0.533, 0.647], ["O", 0.3583, 0.9599, 0.8955], ["O", 0.3261, 0.172, 0.9619], ["Dy", 0.6174, 0.4208, 0.6732], ["O", 0.8416, 0.6011, 0.8016], ["O", 0.6567, 0.2909, 0.6464], ["O", 0.8214, 0.1486, 0.9596], ["O", 0.6838, 0.0244, 0.919], ["O", 0.5358, 0.3811, 0.7822], ["Dy", 0.4809, 0.1966, 0.7544], ["Dy", 0.5524, 0.231, 0.825], ["Dy", 0.8126, 0.2365, 0.7717], ["O", 0.5698, 0.8824, 0.8786], ["O", 0.9199, 0.6994, 0.8588], ["O", 0.4836, 0.4773, 0.9578], ["Dy", 0.4331, 0.8532, 0.929], ["B", 0.5412, 0.7424, 0.8844], ["O", 0.597, 0.7824, 0.646], ["Dy", 0.0492, 0.1563, 0.7109], ["O", 0.759, 0.3621, 0.6963]]}, "definitions": "The barrier for holes is the channel's valence edge less the insulator's, and that for electrons is the insulator's conduction edge less the channel's. By our own rule, the glass's valence edge passes over one filled level for every 20 anions, which in oxides usually puts it 0.2 to 0.7 eV under the highest, and with nitrogen can put it further. Its conduction edge passes over up to as many empty levels that are spread over fewer than ten atoms.", "run_times": ["r²SCAN and HSE06 on the channel's crystal in our DFT code (4 atoms): 11 s on 16 vCPUs (Intel Xeon).", "melt, quench and vibrations of the glass with PET-MAD, 6 runs (110 atoms): 1,950 to 2,442 s each on 4 vCPUs (AMD EPYC).", "r²SCAN relaxation of the glass in our DFT code, 6 runs (110 atoms): 220 to 548 s each on 16 vCPUs (Intel Xeon).", "levels of the glass in our DFT code, once with HSE06 and twice with dielectric-dependent PBE0, 6 runs (110 atoms): 208 to 405 s each on 16 vCPUs (AMD EPYC, Intel Xeon).", "melt and quench of the insulator on the channel with PET-MAD, 10 runs (292 atoms): 852 to 3,991 s each on 16 vCPUs (AMD EPYC, Intel Xeon).", "r²SCAN relaxation of the stack in our DFT code, 10 runs (382 atoms): 375 to 1,907 s each on 16 vCPUs (AMD EPYC, Intel Xeon)."]}